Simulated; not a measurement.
{"formula": "Y3N2", "space_group": "R-3m", "property": "Raman spectrum", "method": {"name": "harmonic modes at Γ, from force constants by displacements in r²SCAN+rVV10", "program": "The DFT code, with our own scripts for the modes and their symmetries", "known_error": "In our tests on 8 metals, half of 23 measured Raman lines were met within 2.1%, but three were 13 to 15% off."}, "notes": ["Only a few kinds of bond are examined in naming a mode's motion, so it may also stretch others.", "The lines' areas aren't calculated.", "Scattering by magnons is left out.", "The k-points can move a metal's low modes far: in our tests a denser mesh raised one by half in one metal, and made a large imaginary one real in another.", "The remaining notes are on the crystal's structure and ground state.", "r²SCAN+rVV10 can give a metal moments that are too large, or that the real one lacks, and can choose the wrong order."], "caution": "Some of these results are doubtful; see the notes after them.", "structure": {"cell": {"a": 3.484, "c": 26.173}, "sites": [["Y", "3a", 0, 0, 0], ["Y", "6c", 0, 0, 0.2294], ["N", "6c", 0, 0, 0.3887]], "relaxed_in": "r²SCAN+rVV10", "starting_structure": "a calculated one from the Alexandria database"}, "values": {"lines_allowed_by_symmetry": 4, "strongest_line_cm-1": null, "strongest_line_percent_of_area": null, "strongest_line_efficiency_1e-9_per_cm_per_sr": null, "total_efficiency_1e-9_per_cm_per_sr": null, "lines": [{"frequency_cm-1": 97, "symmetry": "Eg", "kinetic_energy_and_motion": "Y 96%"}, {"frequency_cm-1": 168, "symmetry": "A1g", "kinetic_energy_and_motion": "Y 98%"}, {"frequency_cm-1": 392, "symmetry": "Eg", "kinetic_energy_and_motion": "N 96%; stretches Y–N"}, {"frequency_cm-1": 449, "symmetry": "A1g", "kinetic_energy_and_motion": "N 98%; stretches Y–N"}], "optical_modes_by_where_symmetry_allows_them": {"Raman": "2A1g + 2Eg", "infrared": "2A2u + 2Eu"}}, "ground_state": {"method": "r²SCAN+rVV10", "program": "dft", "energy_above_hull_meV_per_atom": 32, "magnetic_order": "ferrimagnetic", "kind_of_order_is_decided_in_this_method": false}, "notes_on_the_results": {"notes": ["In r²SCAN+rVV10 the crystal has no gap, so any laser would be in resonance.", "In its harmonic spectrum, by frozen waves, a mode at Γ or on the zone's boundary is too soft, beside the calculation's noise, to be sure of its frequency or that it's real.", "The remaining notes are on the crystal's structure and ground state.", "The magnetic order is undecided, since the lowest states are too close to rank with confidence."]}, "run_times": {"this_property": ["r²SCAN+rVV10 finite-difference Γ-point phonons with their ground state (5 atoms, 1,058 k-points, spin-polarised): 5.9 min on 16 vCPUs (Intel Xeon)."]}}